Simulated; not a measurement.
{"formula": "GaPuO4(OH)2", "space_group": "P-1", "property": "relaxed structure and formation energy", "method": {"name": "r²SCAN", "program": "dft", "known_error": "On compounds of Pa to Cm in our tests, with or without rVV10, it missed over 50 measured formation enthalpies by 0.07 to 0.08 eV per atom and 147 volumes by 2.2% on average."}, "notes": ["A learned potential took the relaxation's first steps, and DFT finished it. No distortion of lower symmetry was looked for, except any that an order of spins or orbitals brings, so the crystal may be unstable against one.", "The values with spin–orbit coupling rest on a further run, with no atom moved and the spins started along c. All the others leave it out. With Pa to Cm we haven't tested the coupling's effect on the formation energy against measurement, and it can differ much between functionals and between programs.", "The hull is built from a list of measured and predicted phases of these elements, in the same method. Most of those were relaxed by a learned potential and then loosely by DFT, which in a few left the potential's cell as it was.", "In our tests the cohesive energies of Th to Cm missed by up to 1 eV per atom.", "The density takes Pu's mass number as 244.", "The formation energy leaves out zero-point energy, which matters with so much hydrogen.", "A label such as O1 counts that element's sites, in the structure's order.", "Our list of phases has no other structure of this formula, so none was compared.", "A partly filled 5f shell has several states in r²SCAN, and a calculation can end in one that is up to 0.1 eV per atom above the lowest, with another gap and another ranking of the magnetic orders.", "The moments on plutonium are the spins alone, without the orbital moment, which opposes the spin and is usually as large or larger. The real moments on plutonium, and their order, may be quite different, or they may vanish.", "Plutonium has no stable isotope, so this crystal is radioactive.", "Its gap is called direct or indirect in the zone of the magnetic cell, which is twice as large as the crystal's primitive cell and folds its bands. r²SCAN puts the filled 5f levels of plutonium too high and the empty ones too low, so the real gap may be much wider than r²SCAN's, as it was by 1.5 to 2 eV in our tests of three dioxides.", "With spin–orbit coupling a gap in r²SCAN is usually too narrow, so it needn't be nearer the real one than the gap without.", "r²SCAN can choose the wrong magnetic order, or give one to a crystal that really has none."], "structure": {"cell": {"a": 4.94, "b": 5.015, "c": 5.428, "alpha": 62.64, "beta": 89.65, "gamma": 64.63}, "sites": [["Ga", "1a", 0, 0, 0], ["Pu", "1f", 0.5, 0, 0.5], ["O", "2i", 0.0779, 0.5439, 0.2288], ["O", "2i", 0.2576, 0.8604, 0.7428], ["O", "2i", 0.3754, 0.8803, 0.2562], ["H", "2i", 0.1094, 0.4725, 0.7836]], "relaxed_in": "r²SCAN", "before_relaxation": {"source": "a calculated one from the Alexandria database", "space_group": "P-1", "cell": {"a": 5.118, "b": 5.185, "c": 5.508, "alpha": 62.15, "beta": 89.89, "gamma": 64.29}, "sites": [["Ga", "1a", 0, 0, 0], ["Pu", "1f", 0.5, 0, 0.5], ["O", "2i", 0.0912, 0.5418, 0.2286], ["O", "2i", 0.2567, 0.8783, 0.7412], ["O", "2i", 0.3625, 0.893, 0.2556], ["H", "2i", 0.0937, 0.47, 0.7834]]}}, "values": {"formation_energy_eV_per_atom": -1.815, "energy_above_hull_meV_per_atom": 112, "cohesive_energy_eV_per_atom": 4.59, "band_gap_eV": 1.62, "gap_is_direct": false, "least_direct_gap_eV": 1.63, "density_g_per_cm3": 6.52, "volume_Å3_per_atom": 10.48, "magnetic_order": "antiferromagnetic", "kind_of_order_is_decided_in_this_method": true, "net_moment_μB_per_formula_unit": 0.0, "formation_energy_with_spin_orbit_eV_per_atom": -1.867, "band_gap_with_spin_orbit_eV": 1.44, "dimensions_of_bonding": 3, "is_polar": false, "nearest_neighbours_Å": {"O–H": 0.97, "Pu–O": 1.87, "Ga–O": 1.89}, "neighbours": {"Ga": "6 O (2 at 1.89, 2 at 2.01 and 2 at 2.04 Å) [GaO₆ octahedron]", "Pu": "6 O (2 at 1.87, 2 at 1.88 and 2 at 2.33 Å) [PuO₆ octahedron, uneven bonds]", "O1": "1 H at 0.97 Å, 1 Ga at 1.89 Å and 1 Pu at 2.33 Å", "O2": "1 Pu at 1.87 Å and 1 Ga at 2.04 Å", "O3": "1 Pu at 1.88 Å and 1 Ga at 2.01 Å", "H": "1 O at 0.97 Å, facing 1 O at 2.28 Å (O–H···O 139°)"}, "shortest_distances_of_other_pairs_Å": {"Ga–Pu": 3.66}, "lowest_mixture_of_other_formulas": [{"formula": "Ga(OH)3", "space_group": "R-3", "share_of_atoms": 0.35, "formation_energy_eV_per_atom": -1.44, "structure_is_from": "the Materials Project"}, {"formula": "PuO2", "space_group": "Fm-3m", "share_of_atoms": 0.3, "formation_energy_eV_per_atom": -3.581, "structure_is_from": "the Materials Project"}, {"formula": "GaO(OH)", "space_group": "Pnma", "share_of_atoms": 0.2, "formation_energy_eV_per_atom": -1.723, "structure_is_from": "the Materials Project"}, {"formula": "O2", "space_group": "C2/m", "share_of_atoms": 0.15, "formation_energy_eV_per_atom": -0.028, "structure_is_from": "the Materials Project"}], "energy_above_that_mixture_meV_per_atom": 112}, "notes_on_the_results": {"notes": ["The lowest orders that were compared lie within 1 meV per magnetic atom of each other, so in this method the crystal would order only below about 10 K, if at all, unless other pairs of spins couple more strongly.", "Through its 6 O, Ga shares corners with 6 Pu. Through its 6 O, Pu shares corners with 6 Ga.", "The formation energy is relative to α-Ga, distorted δ-Pu (not its usual form, antiferromagnetic in r²SCAN, unlike the real metal), O₂ molecules and H₂ molecules."]}, "run_times": {"relaxation_and_ground_state": ["The learned potential PET-OMat, first guess at the structure, which DFT may not use (10 atoms): 11 s on 4 vCPUs (AMD EPYC).", "r²SCAN single point, 5 runs (10 atoms): from 13 s (90 k-points, light settings) to 44 s (100 k-points, spin-polarised, light settings) on 4 vCPUs (Intel Xeon), summing to 2.8 min.", "r²SCAN single point, 18 runs (spin-polarised): from 10 s (20 atoms, 48 k-points, light settings) to 47 s (10 atoms, 384 k-points) on 16 vCPUs, summing to 5.5 min.", "r²SCAN relaxation (10 atoms, 90 k-points, spin-polarised, 6 steps): 35 s on 16 vCPUs (Intel Xeon).", "r²SCAN single point with band energies, 4 runs (20 atoms, spin-polarised): from 24 s (32 k-points, bands at 12 k-points) to 66 s (192 k-points, bands at 176 k-points) on 16 vCPUs (Intel Xeon), summing to 3.0 min.", "r²SCAN+SOC single point with band energies, 2 runs (20 atoms, 32 k-points): 35 s (bands at 12 k-points) and 9.6 min (with a search for the band edges over many further k-points) on 16 vCPUs.", "Together these used 5.3 vCPU-hours."]}}